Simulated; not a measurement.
{"formula": "V4O5F7", "space_group": "P1", "property": "effective masses", "method": {"name": "r²SCAN+U without spin–orbit coupling or phonons, as the bare bands' conductivity masses, averaged over each edge's carriers at 300 K", "program": "The DFT code and BoltzTraP2 26.3.1"}, "notes": ["A carrier's mass is the harmonic mean over directions.", "The distance to the next band is the least at one k-point, among the states within 0.1 eV of the edge.", "The moments are held in their order, which a real crystal may have lost at 300 K. Another order, even of nearly the same energy, can halve or double a heavy mass.", "Values are capped at 50 mₑ. A heavier mass is only rough, and the interpolation's noise can make it far too light.", "These masses can depend strongly on the U, and with the same U two codes differed by a quarter in one of our tests. Real carriers in such a crystal may hop as small polarons, which are left out.", "The remaining notes are on the crystal's structure and ground state.", "In our tests on five chlorides and bromides, the gap in r²SCAN with a U was up to 1.5 eV too narrow. We have tested no fluoride, whose gap may be several eV too narrow.", "r²SCAN+U can choose the wrong magnetic order, or give one to a crystal that really has none.", "A U can give moments to a compound with one d electron that really has none, as it does the metal SrVO₃, and VO₂, whose ions really pair."], "caution": "Some of these results are doubtful; see the notes after them.", "structure": {"cell": {"a": 5.267, "b": 5.145, "c": 8.827, "alpha": 90.4, "beta": 106.15, "gamma": 118.83}, "sites": [["V", "1a", 0, 0, 0], ["V", "1a", -0.0049, 0.5227, 0.4942], ["V", "1a", 0.4493, 0.2273, 0.7436], ["V", "1a", 0.5204, 0.7647, 0.253], ["O", "1a", 0.2218, 0.9328, 0.6012], ["O", "1a", 0.2103, 0.5543, 0.3889], ["O", "1a", 0.2318, 0.0634, 0.8962], ["O", "1a", 0.7074, 0.9488, 0.1346], ["O", "1a", 0.7146, 0.6032, 0.3435], ["F", "1a", 0.2035, 0.4269, 0.0981], ["F", "1a", 0.2235, 0.9232, 0.1876], ["F", "1a", 0.2217, 0.4343, 0.684], ["F", "1a", 0.7257, 0.4729, 0.6373], ["F", "1a", 0.7094, 0.0847, 0.4292], ["F", "1a", 0.724, 0.0825, 0.84], ["F", "1a", 0.727, 0.5807, 0.9286]], "relaxed_in": "r²SCAN+U (U = 1 eV on V)", "starting_structure": "a calculated one from the Alexandria database"}, "values": {"electron_mass_mₑ": 2.2, "electron_masses_by_direction_mₑ": {"at 25° from c": 1.2, "at 20° from the normal to the ac plane": 1.9, "at 44° from b": "over 50"}, "electron_density_of_states_mass_mₑ": 5.2, "effective_density_of_conduction_states_at_300_K_per_cm3": 3e+20, "distance_to_the_next_conduction_band_of_its_spin_eV": 0.12, "hole_mass_mₑ": "over 50", "hole_masses_by_direction_mₑ": {"at 34° from the normal to the bc plane": 20, "at 9° from b": "over 50", "at 35° from c": "over 50"}, "hole_density_of_states_mass_mₑ": 25, "effective_density_of_valence_states_at_300_K_per_cm3": 3.2e+21, "distance_to_the_next_valence_band_of_its_spin_eV": 0.02}, "ground_state": {"method": "r²SCAN+U", "program": "dft", "energy_above_hull_meV_per_atom": 10, "magnetic_order": "antiferromagnetic"}, "notes_on_the_results": {"notes": ["Electrons: 1.21 mₑ at 25° from c, 1.91 at 20° from the normal to the ac plane and 140 at 44° from b, with a harmonic mean of 2.21. Their density-of-states mass, with all bands and valleys, is 5.24 mₑ. At the edge's own wavevector, the next band of its spin lies 0.23 eV higher. Among the states within 0.1 eV of the edge, that vertical distance falls to about 0.12 eV.", "Holes: 20.5 mₑ at 34° from the normal to the bc plane, 150 at 9° from b and 420 at 35° from c, with a harmonic mean of 52. Their density-of-states mass, with all bands and valleys, is 25.2 mₑ. At the edge's own wavevector, the next band of its spin lies 0.06 eV lower. Among the states within 0.1 eV of the edge, that vertical distance falls to about 0.02 eV.", "HSE06 puts a band edge in another valley, so the masses may differ from these.", "The gap of these bands, 1.50 eV, is well under HSE06's, 2.84, but HSE06 can overstate the gaps of such compounds, so either may be the nearer.", "The magnetic cell is twice as large as the crystal's primitive cell. That folds the bands, so the next band can be the same one, brought from another wavevector."], "on_the_method": {"known_error": "We have no test on magnets or on bands as narrow as its holes', whose masses depend strongly on the functional and the U, and whose real carriers often hop as small polarons."}}, "run_times": {"this_property": ["r²SCAN+U single point with band energies, 6 runs (32 atoms, 128 k-points, spin-polarised): from 6.1 min (bands at 2 k-points) to 14 min (bands at 286 k-points) on 16 vCPUs, summing to 58 min.", "BoltzTraP2, band interpolation and Boltzmann transport (32 atoms, 14 bands, 581 irreducible k-points): 9 s on 4 vCPUs (AMD EPYC).", "Together these used 15 vCPU-hours."]}}